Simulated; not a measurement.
{"formula": "Ba3Pd2P2", "space_group": "Immm", "property": "plasma frequency and Fermi velocity", "method": {"name": "r²SCAN+rVV10", "program": "The DFT code and BoltzTraP2 26.3.1", "known_error": "In our tests on 28 metals, its plasma frequencies missed the measured ones by 13% in the median and were mostly too high, most of all in the magnets Fe and FeSn, at 1.7 and 2.6 times the measured."}, "notes": ["BoltzTraP2 interpolated the bands from 484 irreducible k-points. The sums over the Fermi surface are at 300 K, without spin–orbit coupling. The plasma frequency is Drude's, unscreened. All electrons are taken to have one mean free path λ, which isn't calculated. Correlations that make electrons heavier are left out."], "caution": "Some of these results are doubtful; see the notes after them.", "structure": {"cell": {"a": 4.475, "b": 4.631, "c": 18.489}, "sites": [["Ba", "2a", 0, 0, 0], ["Ba", "4j", 0.5, 0, 0.1853], ["Pd", "4i", 0, 0, 0.4221], ["P", "4j", 0.5, 0, 0.3691]], "relaxed_in": "r²SCAN+rVV10", "starting_structure": "a calculated one from the Alexandria database"}, "values": {"plasma_frequency_eV": 1.96, "rms_fermi_velocity_1e5_m_per_s": 3.6, "resistivity_times_mean_free_path_1e-16_ohm_m2": 49.0, "lowest_plasma_frequency_eV": 0.7, "highest_plasma_frequency_eV": 3.21, "resistivity_times_mean_free_path_along_best_axis_1e-16_ohm_m2": 18.9, "resistivity_times_mean_free_path_along_worst_axis_1e-16_ohm_m2": 315}, "ground_state": {"method": "r²SCAN+rVV10", "program": "dft", "energy_above_hull_meV_per_atom": 52, "magnetic_order": "none"}, "notes_on_the_results": {"notes": ["The plasma frequency is 3.21 eV along a, 0.87 along b and 0.70 along c, with a root mean square of 1.96. On their own k-mesh, these sums have 0.31 states per eV and atom at the Fermi level.", "The resistivity times λ is 18.9 × 10⁻¹⁶ Ω m² along a, 200 along b and 315 along c, with a harmonic mean of 49.0.", "Its free electrons move almost only along one direction. Such a metal often opens a gap by a Peierls distortion, which needs a larger cell or less symmetry than the relaxation allows."]}, "run_times": {"this_property": ["r²SCAN+rVV10 single point with band energies, 5 runs (7 atoms, 243 k-points): from 6 s to 12 s (both of those: bands at 320 k-points) on 16 vCPUs (AMD EPYC), summing to 42 s.", "BoltzTraP2, band interpolation and Boltzmann transport, 3 runs (7 atoms, 4 bands): from 2 s (73 irreducible k-points) to 3 s (484 irreducible k-points) on 4 vCPUs (AMD EPYC), summing to 8 s.", "Together these used 12 vCPU-minutes."]}}